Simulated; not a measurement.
{"formula": "ZnAl2Se4", "space_group": "I-4", "property": "point defect", "of": {"defect": "Se on Al's site", "site": ["Al", "2b", 0, 0, 0.5]}, "method": {"name": "HSE06 supercell at one k-point, with the atoms held where r²SCAN left them after a search in PBEsol, and corrected for its size", "program": "VASP 6.6.1, with our DFT code for the band gap and the permittivities, and pydefect 0.10.1 for the correction"}, "notes": ["Only the nearest neighbours are listed, so longer bonds may be left out.", "The remaining notes are on the crystal's structure and ground state.", "The gap in r²SCAN is typically 20 to 30% too narrow, by our tests."], "caution": "Some of these results are doubtful; see the notes after them.", "values": {"host_band_gap_eV": 3.3, "stable_charges": null, "transition_levels": [{"charges": "+3/+1", "above_valence_band_eV": null, "below_conduction_band_eV": null}, {"charges": "+1/0", "above_valence_band_eV": 1.13, "below_conduction_band_eV": 2.16}, {"charges": "0/-1", "above_valence_band_eV": 1.68, "below_conduction_band_eV": 1.61}, {"charges": "-1/-2", "above_valence_band_eV": 2.77, "below_conduction_band_eV": 0.53}, {"charges": "-2/-3", "above_valence_band_eV": 2.8, "below_conduction_band_eV": 0.5}]}, "structure": {"cell": {"a": 5.571, "c": 10.909}, "sites": [["Zn", "2a", 0, 0, 0], ["Al", "2b", 0, 0, 0.5], ["Al", "2c", 0, 0.5, 0.25], ["Se", "8g", 0.2385, 0.2511, 0.6313]], "relaxed_in": "r²SCAN", "starting_structure": "a measured one from the Crystallography Open Database"}, "ground_state": {"method": "r²SCAN", "program": "our DFT code", "energy_above_hull_meV_per_atom": 0, "magnetic_order": "none"}, "notes_on_the_results": {"notes": ["Charges from +3 to −3 were calculated, in a supercell of 56 atoms whose images lie 11.1 Å apart. There, at one mean-value k-point, away from Γ, VASP relaxed 22 defect structures with PBEsol, and then, with r²SCAN, the best at each charge that the defect held. A relaxation stops, often at its first step in the second functional, once it is predicted to gain under 4 meV more in the first or 8 meV in the second, and that gain is counted. One that runs out of steps may have up to 50 meV left. The size correction (after Kumagai and Oba) uses a static permittivity of 8.3 to 8.4 by axis. Of two sites it is on the one that is lowest at a charge of +3, by 0.14 eV in PBEsol. Its other charges were started only there, and on another site its levels may differ.", "VASP then ran HSE06 on seven of the defect's structures and on the perfect cell, with the atoms held. Those are the states that were stable in r²SCAN or might become so, and the hybrid hasn't tested any other charge. The valence-band top is the perfect cell's highest level, moved by r²SCAN's step from its k-point to the true top, and the gap of 3.3 eV is HSE06's by our DFT code.", "The study in r²SCAN has these doubts. At a charge of +3, but for the move of the valence-band top to HSE06's, holes are bound hardly more deeply than in the perfect crystal, if at all, and may lie on the host. So that charge isn't counted. Whether a charge more positive than +1 is stable isn't known, since that turns on an energy that this method can't give. The hybrid ran only on its structures, so a level beside a charge of +3 isn't settled here either.", "As the Fermi level rises through the gap, the defect's charge seems to go from +3 to +1, then 0, then −1, then −2, then −3. (+3/+1) isn't settled, and came out 0.21 eV above the valence-band top and 3.08 eV below the conduction-band bottom. It takes more than one electron at once (negative U), and there the charge +2 lies 0.14 eV higher. (+1/0) lies 1.13 eV above the valence-band top and 2.16 eV below the conduction-band bottom. (0/−1) lies 1.68 eV above the valence-band top and 1.61 eV below the conduction-band bottom. (−1/−2) lies 2.77 eV above the valence-band top and 0.53 eV below the conduction-band bottom. (−2/−3) lies 2.80 eV above the valence-band top and 0.50 eV below the conduction-band bottom.", "Counting from the valence-band top, the study from r²SCAN's energies, in the same gap, has (+3/+1) at 0.06 eV; (+1/0) at 1.15 eV; (0/−1) at 1.77 eV; (−1/−2) at 2.70 eV; (−2/−3) at 2.86 eV. Not all of that study's levels are settled.", "At a charge of +3, it has 3 Se at 2.43 Å, where Al had 4 Se at 2.40 Å (of which 1 Se is now 3.23 Å away), and one Se atom has moved 0.9 Å away from the defect's site, and two Se have formed a bond of 2.43 Å. At a charge of +1, it has 4 Se at 2.54 to 2.62 Å, where Al had 4 Se at 2.40 Å. At a charge of 0, with one unpaired electron and 87% of the atoms' spin on two Se, it has 4 Se at 2.56 to 3.05 Å, where Al had 4 Se at 2.40 Å, and lies 0.6 Å off the site. At a charge of −1, it has 3 Se at 2.52 to 2.61 Å, where Al had 4 Se at 2.40 Å (of which 1 Se is now 3.40 Å away), and lies 0.9 Å off the site. At a charge of −2, with one unpaired electron and 77% of the atoms' spin on two Se, it has 2 Se at 2.46 to 2.65 Å and 1 Al at 2.62 Å, where Al had 4 Se at 2.40 Å (of which 2 Se are now 3.01 to 3.42 Å away), and lies 1.1 Å off the site, and one Se atom has moved 0.7 Å away from the defect's site.", "That near the valence-band top, and at so high a charge, (+3/+1) may not lie in the gap at all, given the error of the correction for the cell's size.", "The charge −2 is stable by only 0.01 eV, which is within this method's error, so it may not be stable at all. HSE06 often makes so wide a gap too narrow, by a few tenths of an eV or, in the widest, by over 2 eV, so levels may lie further from one edge or both than is given, and one just inside the true gap may be missed.", "The remaining notes are on the crystal's structure and ground state.", "Only estimates put some other structures of this formula higher, so one may still be lower. They rest partly on a stored DFT result in our DFT code's r²SCAN+rVV10, shifted by a fit to the scale of our DFT code's r²SCAN, and partly on a structure that a learned potential relaxed, and DFT didn't."], "on_the_method": {"known_error": "This sort of defect wasn't checked systematically, but donors' levels deeper than 0.1 eV were 0.3 eV from measured ones on average, and anion vacancies' 0.5 eV."}}, "run_times": {"this_property": ["Our DFT code, r²SCAN single point (7 atoms, 4×4×4 k-mesh): 7 s on 4 vCPUs (Intel Xeon 6975P-C).", "Our DFT code, HSE06 single point with band energies (7 atoms, 4×4×4 k-mesh, bands at 2 k-points): 39 s on 16 vCPUs (Intel Xeon).", "Our DFT code, r²SCAN single point with band energies (7 atoms, 128 k-points, bands at 4 k-points): 8 s on 4 vCPUs (Intel Xeon 6975P-C).", "Our DFT code, r²SCAN DFPT Γ-point phonons, permittivity and Born charges with their ground state (7 atoms, 5×5×5 k-mesh, further k-points of its own for the field's response): 28 s on 16 vCPUs (AMD EPYC).", "pydefect, finite-size charge corrections, 31 runs: 1 to 3 s each on 4 vCPUs, summing to 63 s.", "Its runs, timed or not, include those on the perfect crystal, and the semilocal search for the defect's structures."]}}